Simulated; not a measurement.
{"material": "amorphous Al₉₁Hf₉ oxide", "family": "amorphous high-κ oxides", "design": {"base": "Al", "second": "Hf", "second_percent": 9, "third": null, "third_percent": 0, "fourth": null, "fourth_percent": 0, "nitrogen": 0}, "nominal_atomic_percent": {"Al": 35.76, "Hf": 3.54, "O": 60.71}, "method": "One cell of this glass, which learned potentials quenched from the melt and DFT then relaxed. One cell's values scatter about the glass's. Springs kept the hot anions from pairing. So fast a quench leaves more disorder than a real glass has, and the composition may really crystallise or unmix. VASP then calculated the cells in r²SCAN+rVV10 at one k-point, without spin. A cell counts as relaxed if no force is over 0.15 eV/Å. A learned potential proposes how the ions follow a strain or a field, and directions in which it slides are pinned. That can leave one cell's modulus a fifth too high. The moduli are Voigt's averages, an upper bound. Neighbours are counted within 1.32 times the cation's usual distance to its three nearest anions, and their means are over the cations. The mean bond length averages each kind of bond's median. The formation energy is from the elements' crystals and molecules, whose runs had their own cutoff and k-meshes, with no correction. The electrons' responses are plain r²SCAN's. The spectrum is of independent electrons on a finer mesh, with the empty bands raised by HSE06's shift. Tauc's line is fitted where α is 30,000 to 200,000 per cm, and no gap is given where it ends well below the cells' lowest transitions. The index is at 633 nm, from ε∞ in a finite field, with that spectrum's dispersion.", "check_against_measurements": {"summary": "Against measurements on dense films and bulk glasses of oxides and oxynitrides, this method's mean error, and its root-mean-square error in a change, were: density 1% low and 5% (45 cases); Young's modulus 18% low and 21% (29 cases); index 1% high and 3% (34 cases); dielectric constant κ 3% low and 37% (76 cases); Tauc gap 13% low and 23% (31 cases, and 1 with no value). Over amorphous materials of all sorts, they were 1% high and 2% for 50 bond lengths, and 1% high and 13% for 53 coordination numbers. No formation energy or thermal conductivity was compared.", "properties": {"density": {"bar": "met", "least_change_taken_as_resolved": "12%"}, "Young's modulus": {"bar": "missed, with an error in a change of 21% (23% among films), against a bar of 11% and 64% for predicting no change", "least_change_taken_as_resolved": "26%"}, "refractive index": {"bar": "missed, with an error in a change of 4.1% among films, against a bar of 3.5% and 19% for predicting no change", "least_change_taken_as_resolved": "7%"}, "dielectric constant κ": {"bar": "missed, with an error in a change of 37% (45% among films), against a bar of 15% and 90% for predicting no change", "least_change_taken_as_resolved": "57%"}, "Tauc gap": {"bar": "missed, with an error in a change of 23%, against a bar of 9% and 39% for predicting no change", "least_change_taken_as_resolved": "26%"}, "mean bond length": {"bar": "missed, with an error in a change of 2.7% among films, against a bar of 2% and 22% for predicting no change", "least_change_taken_as_resolved": "4%"}, "mean coordination number": {"bar": "missed, with an error in a change of 13% (15% among films), against a bar of 10% and 69% for predicting no change", "least_change_taken_as_resolved": "17%"}}}, "atoms_in_the_cell": {"Al": 36, "Hf": 3, "O": 60}, "density_g_per_cm3": 3.875, "youngs_modulus_gpa": 162.0, "mean_coordination": 4.769, "mean_bond_length_angstrom": 1.844, "formation_energy_ev_per_atom": -3.261, "static_dielectric_constant": 9.941, "refractive_index": 1.722, "tauc_gap_ev": 6.004, "bulk_modulus_gpa": 129.165, "shear_modulus_gpa": 62.744, "electronic_dielectric_constant": 2.918, "hse06_gap_between_levels_at_gamma_ev": 5.614, "failures": [], "structure_from_the_learned_potential": {"cubic_cell_side_angstrom": 10.197, "positions_angstrom": {"Al": [[1.623, 3.185, 5.768], [4.796, 8.378, 6.427], [7.382, 8.203, 0.736], [1.978, 0.184, 5.365], [7.381, 7.807, 8.26], [0.527, 5.311, 7.054], [8.697, 1.333, 9.766], [3.224, 0.336, 1.033], [1.043, 1.911, 2.937], [6.062, 3.118, 3.371], [9.54, 9.88, 1.841], [6.37, 8.969, 3.688], [1.159, 7.251, 4.671], [4.326, 1.259, 3.933], [3.471, 8.551, 3.599], [0.377, 8.304, 7.329], [5.417, 2.837, 6.744], [3.384, 7.925, 8.772], [8.788, 2.639, 2.506], [0.556, 5.03, 2.189], [6.404, 3.118, 0.199], [8.893, 3.421, 7.127], [0.368, 3.403, 9.975], [5.659, 5.631, 9.896], [8.018, 7.87, 5.589], [1.182, 9.71, 9.687], [6.543, 5.276, 6.882], [6.374, 0.633, 1.619], [3.282, 3.302, 1.155], [8.712, 5.571, 9.727], [3.346, 5.511, 6.373], [9.178, 7.115, 3.109], [2.708, 2.224, 8.553], [7.271, 5.659, 3.92], [0.111, 1.101, 7.429], [4.612, 7.658, 1.037]], "Hf": [[7.38, 1.262, 5.288], [3.674, 5.182, 3.441], [5.486, 0.454, 8.704]], "O": [[8.841, 8.113, 7.243], [3.847, 7.163, 2.545], [9.454, 2.426, 0.775], [10.168, 5.006, 0.465], [8.421, 7.289, 9.729], [2.416, 4.649, 1.99], [7.236, 7.412, 3.794], [4.899, 8.53, 4.649], [4.35, 2.819, 2.778], [0.186, 3.46, 2.878], [2.463, 0.724, 9.487], [2.132, 3.334, 9.812], [9.597, 7.744, 4.69], [6.103, 9.027, 1.856], [4.846, 3.996, 0.32], [2.93, 4.014, 4.913], [6.486, 6.184, 8.358], [7.656, 9.572, 4.848], [1.931, 8.845, 4.41], [4.965, 1.04, 0.53], [4.123, 6.619, 9.776], [7.123, 3.582, 7.027], [5.756, 4.883, 3.516], [3.643, 10.127, 2.759], [2.878, 6.443, 4.798], [2.112, 4.61, 7.257], [0.929, 6.88, 6.452], [1.536, 8.265, 8.721], [3.741, 7.093, 7.123], [7.05, 1.846, 9.343], [4.914, 4.649, 6.588], [4.247, 9.317, 7.858], [8.815, 8.3, 1.914], [9.647, 1.027, 2.964], [9.332, 5.084, 8.107], [1.458, 1.731, 4.618], [9.873, 0.172, 8.938], [10.196, 3.997, 5.979], [6.077, 0.691, 3.436], [6.243, 1.036, 6.92], [8.075, 0.228, 0.91], [6.928, 2.5, 1.792], [9.717, 2.607, 8.566], [4.394, 2.276, 8.107], [6.197, 6.815, 0.918], [7.295, 4.584, 10.105], [1.664, 1.999, 7.154], [6.495, 8.078, 6.675], [6.647, 9.058, 9.345], [3.595, 8.909, 0.275], [5.493, 2.45, 4.995], [0.798, 9.855, 6.587], [8.989, 1.682, 6.41], [3.657, 0.554, 5.393], [2.301, 1.837, 1.701], [0.755, 6.548, 3.033], [7.787, 2.9, 4.001], [0.936, 9.707, 1.185], [7.617, 5.876, 5.654], [8.63, 5.452, 2.818]]}}, "structure_relaxed_by_dft": {"cubic_cell_side_angstrom": 10.187, "positions_angstrom": {"Al": [[1.617, 3.176, 5.759], [4.792, 8.354, 6.422], [7.373, 8.199, 0.734], [1.976, 0.187, 5.366], [7.375, 7.795, 8.253], [0.526, 5.299, 7.056], [8.687, 1.335, 9.751], [3.221, 0.343, 1.034], [1.038, 1.908, 2.93], [6.055, 3.122, 3.366], [9.527, 9.876, 1.837], [6.369, 8.954, 3.686], [1.164, 7.246, 4.672], [4.321, 1.261, 3.924], [3.471, 8.544, 3.592], [0.379, 8.293, 7.326], [5.411, 2.83, 6.733], [3.381, 7.908, 8.762], [8.777, 2.658, 2.502], [0.547, 5.041, 2.19], [6.387, 3.107, 0.201], [8.881, 3.412, 7.117], [0.36, 3.408, 9.959], [5.654, 5.62, 9.887], [8.013, 7.863, 5.59], [1.191, 9.696, 9.682], [6.538, 5.269, 6.873], [6.369, 0.633, 1.615], [3.27, 3.308, 1.145], [8.698, 5.562, 9.725], [3.341, 5.495, 6.359], [9.168, 7.122, 3.114], [2.703, 2.227, 8.539], [7.283, 5.635, 3.92], [0.106, 1.098, 7.423], [4.604, 7.648, 1.031]], "Hf": [[7.368, 1.267, 5.271], [3.677, 5.17, 3.431], [5.473, 0.455, 8.692]], "O": [[8.834, 8.101, 7.245], [3.839, 7.153, 2.542], [9.431, 2.434, 0.77], [10.155, 5.007, 0.466], [8.41, 7.28, 9.723], [2.41, 4.654, 1.987], [7.243, 7.396, 3.792], [4.895, 8.523, 4.645], [4.344, 2.828, 2.777], [0.196, 3.461, 2.868], [2.466, 0.728, 9.477], [2.123, 3.327, 9.802], [9.594, 7.753, 4.692], [6.099, 9.017, 1.86], [4.834, 3.993, 0.321], [2.919, 4.003, 4.902], [6.483, 6.171, 8.353], [7.643, 9.558, 4.853], [1.939, 8.84, 4.414], [4.958, 1.045, 0.529], [4.121, 6.607, 9.765], [7.112, 3.575, 7.027], [5.757, 4.887, 3.51], [3.648, 10.12, 2.757], [2.874, 6.429, 4.792], [2.113, 4.593, 7.249], [0.93, 6.868, 6.449], [1.54, 8.256, 8.712], [3.735, 7.074, 7.115], [7.038, 1.838, 9.333], [4.914, 4.643, 6.56], [4.242, 9.302, 7.844], [8.803, 8.297, 1.91], [9.619, 1.038, 2.956], [9.32, 5.068, 8.108], [1.435, 1.721, 4.614], [9.866, 0.169, 8.937], [10.185, 3.99, 5.974], [6.08, 0.695, 3.431], [6.241, 1.027, 6.911], [8.061, 0.229, 0.907], [6.917, 2.498, 1.794], [9.702, 2.595, 8.554], [4.39, 2.283, 8.098], [6.19, 6.808, 0.918], [7.283, 4.572, 10.103], [1.659, 1.991, 7.142], [6.489, 8.052, 6.668], [6.636, 9.047, 9.333], [3.595, 8.905, 0.273], [5.495, 2.447, 4.985], [0.799, 9.842, 6.586], [8.977, 1.674, 6.397], [3.651, 0.578, 5.389], [2.3, 1.84, 1.702], [0.757, 6.558, 3.034], [7.781, 2.926, 3.997], [0.941, 9.706, 1.192], [7.625, 5.864, 5.654], [8.641, 5.45, 2.806]]}}, "run_times": ["melt and quench on the learned potential PET-MAD-S 1.6 (with VASP's single points, to correct its pressure), 6 runs (99 to 102 atoms): 2,658 to 6,826 s each on 4 vCPUs (AMD EPYC, Intel Xeon).", "r²SCAN+rVV10 relaxation in VASP, 6 runs (99 to 102 atoms): 201 to 434 s each on 16 vCPUs (AMD EPYC, Intel Xeon).", "r²SCAN response to a field in VASP, 4 runs (99 to 102 atoms): 814 to 1,072 s each on 16 vCPUs (AMD EPYC, Intel Xeon).", "r²SCAN+rVV10 force constants in VASP, 4 runs (99 to 102 atoms): 461 to 844 s each on 16 vCPUs (AMD EPYC).", "r²SCAN+rVV10 elastic constants in VASP, 6 runs (99 to 102 atoms): 643 to 1,066 s each on 16 vCPUs (AMD EPYC, Intel Xeon).", "HSE06 levels in VASP, 4 runs (99 to 102 atoms): 108 to 242 s each on 16 vCPUs (AMD EPYC, Intel Xeon).", "r²SCAN optical spectrum in VASP, 4 runs (99 to 102 atoms): 299 to 626 s each on 16 vCPUs (AMD EPYC, Intel Xeon)."]}